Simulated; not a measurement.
{"formula": "Cm(IO3)3", "space_group": "P2_1/c", "property": "Bader charges", "method": {"name": "r²SCAN, with Bader's analysis of the density", "program": "our DFT code", "known_error": "In our tests on over 100 crystals, our DFT code's and VASP's mean charges of an element differed by 0.01 e in the median, and by about 0.3 e at most, in perchlorates, where our DFT code's match a calculation with all the electrons."}, "notes": ["Sites are numbered by element in the order of the structure's list, and are given only where an element's atoms differ by 0.05 e or more.", "A Bader charge is not an oxidation state: in a salt it's usually smaller, and in an alloy it also counts how the atoms share the space.", "Our own script averages the atoms' charges, and gives any maximum of the density on a bond between two like atoms of a non-metal or metalloid to those atoms.", "The values leave out spin–orbit coupling.", "The remaining notes are on the crystal's structure and ground state.", "A real form can lie above another if it is made at high pressure or temperature. DFT can also misrank two forms, as r²SCAN puts rutile above anatase, and hcp Co above bcc.", "Nearly all the compounds of Cm from which the hull is built are copies of like elements' compounds, so a missing competing phase is likelier than usual.", "The gap in r²SCAN is typically 20 to 30% too narrow, by our tests.", "With spin–orbit coupling a gap in r²SCAN is usually too narrow, so it needn't be nearer the real one than the gap without.", "r²SCAN can choose the wrong magnetic order, or give one to a crystal that really has none."], "caution": "The crystal's structure or ground state is in some doubt; see the notes after the results.", "values": {"mean_charges_e": {"Cm": 2.3, "I": 2.7, "O": -1.16}, "charges_of_unlike_sites_e": {"I1": 2.67, "I2": 2.7, "I3": 2.73, "O1": -1.16, "O2": -1.16, "O3": -1.17, "O4": -1.16, "O5": -1.16, "O6": -1.14, "O7": -1.16, "O8": -1.12, "O9": -1.16}, "mean_basin_volumes_Å3": {"Cm": 16.6, "I": 17.8, "O": 15.3}}, "structure": {"cell": {"a": 7.25, "b": 8.605, "c": 13.542, "beta": 99.9}, "sites": [["Cm", "4e", 0.1753, 0.2442, 0.1444], ["I", "4e", 0.1708, 0.708, 0.1125], ["I", "4e", 0.2685, 0.0196, 0.891], ["I", "4e", 0.3284, 0.5426, 0.8592], ["O", "4e", 0.0229, 0.523, 0.3865], ["O", "4e", 0.0286, 0.1698, 0.4844], ["O", "4e", 0.1469, 0.6885, 0.8257], ["O", "4e", 0.1633, 0.5301, 0.1838], ["O", "4e", 0.238, 0.2063, 0.8269], ["O", "4e", 0.3204, 0.0752, 0.0213], ["O", "4e", 0.3396, 0.0289, 0.2343], ["O", "4e", 0.3604, 0.6649, 0.046], ["O", "4e", 0.4763, 0.1727, 0.6327]], "relaxed_in": "r²SCAN", "starting_structure": "a measured one from the Crystallography Open Database"}, "ground_state": {"method": "r²SCAN", "program": "our DFT code", "energy_above_hull_meV_per_atom": 7, "magnetic_order": "antiferromagnetic", "kind_of_order_is_decided_in_this_method": false}, "notes_on_the_results": {"notes": ["The remaining notes are on the crystal's structure and ground state.", "The crystal lies 7 meV per atom above another structure of this formula, in space group P2_1/c too but with its atoms arranged differently.", "The magnetic order is undecided, since the lowest states are too close to rank with confidence.", "The gap depends on the order: in r²SCAN and on the same k-points, another state, with a net moment of 3.5 μB per formula unit, has a gap that is 0.08 eV narrower.", "The ground state's band edges weren't searched for again with spin–orbit coupling, so its gap with that may be too wide."]}, "run_times": {"this_property": ["Our DFT code, r²SCAN single point with Bader charges (52 atoms, 48 k-points, spin-polarised): 6.4 min on 16 vCPUs (Intel Xeon)."]}}